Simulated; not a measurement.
{"formula": "KHg2CoO4", "space_group": "I222", "property": "effective masses", "method": {"name": "r²SCAN+U without spin–orbit coupling or phonons, as the bare bands' conductivity masses, averaged over each edge's carriers at 300 K", "program": "The DFT code and BoltzTraP2 26.3.1", "known_error": "We have no test on magnets, whose masses depend strongly on the functional and the U."}, "notes": ["A carrier's mass is the harmonic mean over directions.", "The distance to the next band is the least at one k-point, among the states within 0.1 eV of the edge.", "A density-of-states mass is that of one band with both spins which would hold as many carriers.", "The moments are held in their order, which a real crystal may have lost at 300 K. Another order, even of nearly the same energy, can halve or double a heavy mass.", "These masses can depend strongly on the U, and with the same U two codes differed by a quarter in one of our tests. Real carriers in such a crystal may hop as small polarons, which are left out.", "Coordinates of k are in the reciprocal axes of the conventional cell.", "The remaining notes are on the crystal's structure and ground state.", "In our tests on oxides, the gap in r²SCAN with a U missed measured ones by 0.5 eV on average, and was about as often too wide as too narrow.", "r²SCAN+U can choose the wrong magnetic order, or give one to a crystal that really has none."], "caution": "Some of these results are doubtful; see the notes after them.", "values": {"electron_mass_mₑ": 0.8, "electron_masses_by_direction_mₑ": {"along a": 0.54, "along b": 1.0, "along c": 1.1}, "electron_density_of_states_mass_mₑ": 1.0, "effective_density_of_conduction_states_at_300_K_per_cm3": 2.5e+19, "conduction_bottom_at": "Γ", "distance_to_the_next_conduction_band_of_its_spin_eV": 0.33, "distance_to_the_conduction_bottom_of_the_other_spin_eV": 0.0, "hole_mass_mₑ": 1.3, "hole_masses_by_direction_mₑ": {"along a": 0.64, "along b": 1.8, "along c": 4.7}, "hole_density_of_states_mass_mₑ": 2.0, "effective_density_of_valence_states_at_300_K_per_cm3": 7.3e+19, "valence_top_at": "near k = (0.36, 0, 0)", "distance_to_the_next_valence_band_of_its_spin_eV": 0.51, "distance_to_the_valence_top_of_the_other_spin_eV": 0.11}, "structure": {"cell": {"a": 5.7, "b": 6.226, "c": 7.309}, "sites": [["K", "2a", 0, 0, 0], ["Hg", "4j", 0, 0.5, 0.2005], ["Co", "2c", 0, 0, 0.5], ["O", "8k", 0.1893, 0.1603, 0.3409]], "relaxed_in": "r²SCAN+U (U = 2.3 eV on Co)", "starting_structure": "a calculated one from the Alexandria database"}, "ground_state": {"method": "r²SCAN+U", "program": "dft", "energy_above_hull_meV_per_atom": 75, "magnetic_order": "ferromagnetic"}, "notes_on_the_results": {"notes": ["HSE06 puts the valence top at zone-boundary point k = (0, 0, 1), so the holes' masses may differ from these."]}, "run_times": {"this_property": ["r²SCAN+U single point with band energies, 5 runs (8 atoms, 384 k-points, spin-polarised): from 30 s (bands at 77 k-points) to 38 s (bands at 320 k-points) on 16 vCPUs (Intel Xeon), summing to 2.9 min.", "r²SCAN+U single point with band energies, 2 runs (8 atoms, 384 k-points, spin-polarised): 46 s (bands at 4 k-points) and 61 s (bands at 1 k-point) on 4 vCPUs (Intel Xeon).", "BoltzTraP2, band interpolation and Boltzmann transport (8 atoms, 6 bands, 572 irreducible k-points): 44 s on 4 vCPUs (AMD EPYC).", "Together these used 56 vCPU-minutes."]}}